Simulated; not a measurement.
{"formula": "LiCdGaF6", "space_group": "P-31c", "property": "elastic stiffness", "method": {"name": "r²SCAN, from the stresses under strains of about 1% with the atoms relaxed, at 0 K", "program": "dft", "known_error": "In our tests of r²SCAN on semiconductors and insulators without moments, the bulk modulus was typically 6% from the measured one (167 crystals), and the shear modulus 4%, mostly too high (57)."}, "notes": ["The constants are the independent ones, in Voigt's notation, with x along a and y in the plane of a and b.", "The first three moduli are a polycrystal's, as Hill's means of Reuss's and Voigt's bounds, and they give the sound speeds and the Debye temperature. The hydrostatic bulk modulus is a single crystal's, in the limit of zero pressure. The minimum conductivity is Cahill's estimate of what vibrations alone would carry in the same solid fully disordered, at high temperature, and isn't the crystal's.", "An elastically stable crystal can still have unstable vibrations.", "The remaining notes are on the crystal's structure and ground state.", "The gap of a halide in r²SCAN is typically 25 to 35% too narrow, by our tests."], "structure": {"cell": {"a": 5.065, "c": 9.536}, "sites": [["Li", "2c", "1/3", "2/3", 0.25], ["Cd", "2b", 0, 0, 0], ["Ga", "2d", "2/3", "1/3", 0.25], ["F", "12i", 0.0158, 0.3653, 0.639]], "relaxed_in": "r²SCAN", "starting_structure": "a calculated one from the Alexandria database"}, "values": {"bulk_modulus_GPa": 80.0, "shear_modulus_GPa": 33.9, "young_modulus_GPa": 89.2, "poisson_ratio": 0.31, "elastically_stable": true, "elastic_constants_GPa": {"C11": 124, "C12": 56.1, "C13": 62.9, "C33": 109, "C44": 45.3, "C15": 14.4}, "density_g_per_cm3": 4.75, "hydrostatic_bulk_modulus_GPa": 79.9, "bulk_modulus_bounds_GPa": [79.9, 80.1], "shear_modulus_bounds_GPa": [31.2, 36.6], "universal_anisotropy_index": 0.86, "bulk_over_shear_modulus": 2.36, "young_moduli_along_x_y_z_GPa": [76.0, 76.0, 65.1], "linear_compressibilities_along_x_y_z_per_TPa": [3.93, 3.93, 4.63], "longitudinal_sound_speed_km_per_s": 5.13, "transverse_sound_speed_km_per_s": 2.67, "mean_sound_speed_km_per_s": 2.99, "debye_temperature_K": 391, "minimum_lattice_thermal_conductivity_W_per_m_K": 1.1}, "ground_state": {"method": "r²SCAN", "program": "dft", "energy_above_hull_meV_per_atom": 0, "magnetic_order": "none"}, "run_times": {"this_property": ["r²SCAN relaxation in a fixed cell for the elastic constants, 5 runs (18 atoms, 108 k-points): from 3 s (1 step) to 14 s (4 steps) on 16 vCPUs, summing to 46 s."]}}